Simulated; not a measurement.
{"formula": "LaAlO3", "space_group": "R-3c", "property": "Seebeck coefficient against doping and temperature", "of": {"carriers": "electrons"}, "method": {"name": "Boltzmann equation at a constant relaxation time, on HSE06's bands with spin–orbit coupling, as our own script fitted them to its levels and r²SCAN's", "program": "The DFT code and BoltzTraP2 26.3.1", "known_error": "In our only tests with gaps over 1 eV in r²SCAN, on three oxides and TiCoSb, whose gaps reach 2.2 eV, it fell short of all 14 measured coefficients, typically by a third."}, "notes": ["BoltzTraP2 interpolated the bands from 272 k-points that symmetry leaves distinct, and misses further points near the edges by about 2 meV.", "Each mass is that of one parabolic band with as many electrons and the same conductivity or Seebeck coefficient.", "The values without an axis are for grains of all orientations side by side.", "While one sign of carrier conducts, the coefficient depends on how the relaxation time changes with energy, and not on its length. The second set of values has scattering in proportion to the density of states, which in doped crystals missed measurements by more, nearly always falling short, and sometimes had the wrong sign.", "The highest power factor is sought among the dopings of 10¹⁷ to 10²¹ per cm³ that give the coefficient the carriers' own sign, and leave the Fermi level within 0.5 eV of the gap.", "Doping only moves the Fermi level in the static crystal's bands, which is crude at 10²¹ per cm³. Phonon drag and polarons are left out, and whether the crystal can be so doped or so heated isn't calculated.", "The remaining notes are on the crystal's structure and ground state.", "The gap in r²SCAN is typically 20 to 30% too narrow, by our tests."], "values": {"net_doping_per_cm3": [1e+18, 1e+19, 1e+20, 1e+21], "seebeck_coefficient_microvolt_per_K": {"300 K": [-481, -287, -115, -26], "600 K": [-572, -375, -187, -52], "900 K": [-624, -426, -234, -79]}, "seebeck_coefficient_with_scattering_by_density_of_states_microvolt_per_K": {"300 K": [-425, -235, -84, -11], "600 K": [-522, -326, -145, -23], "900 K": [-574, -377, -188, -39]}, "seebeck_coefficient_by_axis_microvolt_per_K": {"a": {"300 K": [-481, -286, -115, -26], "600 K": [-572, -375, -187, -52], "900 K": [-624, -426, -234, -79]}, "c": {"300 K": [-482, -287, -116, -26], "600 K": [-572, -375, -187, -52], "900 K": [-624, -427, -234, -80]}}, "conductivity_over_relaxation_time_1e18_per_ohm_m_s": {"300 K": [0.048, 0.48, 4.8, 43], "600 K": [0.047, 0.47, 4.7, 42], "900 K": [0.046, 0.46, 4.6, 41]}, "conductivity_over_relaxation_time_by_axis_1e18_per_ohm_m_s": {"a": {"300 K": [0.048, 0.48, 4.8, 43], "600 K": [0.047, 0.47, 4.7, 42], "900 K": [0.046, 0.46, 4.6, 41]}, "c": {"300 K": [0.048, 0.48, 4.8, 44], "600 K": [0.047, 0.47, 4.7, 42], "900 K": [0.046, 0.46, 4.6, 41]}}, "fermi_level_above_the_conduction_band_bottom_eV": {"300 K": [-0.08, -0.01, 0.08, 0.38], "600 K": [-0.21, -0.09, 0.06, 0.37], "900 K": [-0.37, -0.19, 0.01, 0.36]}, "conductivity_mass_in_electron_masses": {"300 K": [0.59, 0.59, 0.59, 0.65], "600 K": [0.6, 0.6, 0.6, 0.67], "900 K": [0.61, 0.61, 0.62, 0.69]}, "seebeck_mass_in_electron_masses": {"300 K": [0.91, 0.92, 0.92, 0.87], "600 K": [0.92, 0.92, 0.92, 0.88], "900 K": [0.92, 0.92, 0.92, 0.91]}, "highest_power_factor_over_relaxation_time_1e10_W_per_m_K2_s": {"300 K": 6.4, "600 K": 17, "900 K": 31}, "doping_at_that_power_factor_per_cm3": {"300 K": 8e+19, "600 K": 2e+20, "900 K": 4e+20}, "seebeck_coefficient_at_that_power_factor_microvolt_per_K": {"300 K": -133, "600 K": -132, "900 K": -140}, "gap_of_these_bands_eV": 5.31}, "structure": {"cell": {"a": 5.368, "c": 13.11}, "sites": [["La", "6a", 0, 0, 0.25], ["Al", "6b", 0, 0, 0], ["O", "18e", 0.4704, 0, 0.25]], "relaxed_in": "r²SCAN", "starting_structure": "a measured one from the Crystallography Open Database"}, "ground_state": {"method": "r²SCAN", "program": "dft", "energy_above_hull_meV_per_atom": 0, "magnetic_order": "none"}, "notes_on_the_results": {"notes": ["The bands are r²SCAN's, corrected by a fit to HSE06's own levels at 53 k-points. Near the edges the fit misses a point that is left out of it by about 4 meV, on average.", "The bands have a gap of 5.31 eV, against a gap of 4.38 eV in r²SCAN with spin–orbit coupling. HSE06 places f bands only roughly, so these results would be unreliable if the narrow f bands of La lay near a band edge, which this calculation doesn't tell.", "Within 0.3 eV of their bottom, the conduction bands have minima at Γ (one valley, shared by 2 bands)."]}, "run_times": {"this_property": ["r²SCAN+SOC single point with band energies, 4 runs (10 atoms, 108 k-points): from 6 s (bands at 19 k-points) to 39 s (bands at 116 k-points) on 16 vCPUs, summing to 83 s.", "r²SCAN+SOC single point with band energies, 2 runs (10 atoms, 108 k-points): 24 s (bands at 13 k-points) and 33 s (bands at 10 k-points) on 4 vCPUs.", "Gaussian-process model of a hybrid's correction to the bands, 3 runs: 2 to 3 s each on 4 vCPUs (AMD EPYC), summing to 7 s.", "HSE06+SOC single point with band energies, 2 runs (10 atoms, 4×4×4 k-mesh, light settings): 5.0 min (bands at 22 k-points) and 6.2 min (bands at 18 k-points) on 16 vCPUs (AMD EPYC).", "BoltzTraP2, band interpolation and Boltzmann transport (10 atoms, 8 bands, 272 irreducible k-points): 9 s on 4 vCPUs (AMD EPYC).", "BoltzTraP2, band interpolation and search for valleys (10 atoms, 8 bands, 272 irreducible k-points): 3 s on 4 vCPUs (AMD EPYC).", "Together these used 3.4 vCPU-hours."]}}